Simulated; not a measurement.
{"subject": "A step of wet etching: the In–P bond of In(OH)₂(H₂O)–PH₂, attacked in water by water, with no further water molecules", "context": "The cluster is a free molecule that stands for one site of InP, with no lattice to hold it. A metal starts with at most four neighbours here, fewer than it has in many solids, and so may react far more easily than its film. Its levels include its uptake of water, which is taken to be fast, so they aren't like for like with a nonmetal's. It can take up only the case's own few waters, which it shares with any second metal, so it may still have too few. The etchant is met in rinses and every aqueous bath. Clusters and etchants are crossed systematically, so this needn't be a workable etch, and one step's rate isn't a film's etch rate.", "cluster_smiles": "[OH][In:1]([OH])(<-[OH2])[PH2:2]", "etchant_smiles": "[OH2:3]", "numbered_atoms": "1 is the centre, 2 leaves it, and 3 or an atom like it attacks. Protons on N, O, S and halogens are free to move, so the names are of the starting forms.", "total_charge": 0, "method": {"search": "A learned potential (OrbMol-v2), with a correction for the solvent that we fitted to DFT, searched at random for the complexes, intermediates and saddles, with protons passing directly or by way of the other molecules. It kept only paths on which the named etchant breaks the named bond, though a water may bind the centre too, and which leave the cluster's other bonds whole. So an attack by another of the molecules, on another bond or on a capping group may be faster. Most of that search ran on a quicker network that we taught to copy the potential, which then refined the lowest. A second search tried more of the waters on each metal, and other ways of sharing them and their protons, at the minima and saddles of the likelier paths, and a third did so again at those that then seemed to decide the barrier. DFT converged those that seemed clearly lower, and ωB97M-V chose among them. B3LYP-D4 binds each of a metal's ligands about 10 kJ/mol more weakly than ωB97M-V. That, and its liking for H₃O⁺, were then allowed for in choosing those forms, the paths and the side wells. All structures are closed shells, so no path by way of radicals, or of the solid's own electrons and holes, was searched.", "structures_and_vibrations": "B3LYP-D4 in PySCF, in a C-PCM continuum of water with SMD's radii (but at least 2 Å for metals), then converged the lowest candidates, followed each saddle downhill to both its ends by relaxations in short steps, and gave the vibrations, by differences of its forces. Its basis is def2-SVP on H to F, and def2-TZVP on heavier atoms without the main groups' f functions, with diffuse functions on N, chalcogens and halogens. Every structure, vibration and energy here is from DFT or beyond. ", "energies": "Final energies are single points by PySCF, in the def2-TZVPD basis with density fitting, in SMD's continuum of water at 25 °C, with SMD18's radii for Br and I and at least 2 Å for each metal. Elements past Kr have def2's scalar-relativistic core potentials, and there is no other relativity, no spin–orbit coupling and no counterpoise correction. The second continuum is C-PCM, with 1.2 times the van der Waals radii (1.32 Å for H, and at least 2.4 Å for metals) and no surface tensions. The values in a vacuum are on the same structures. There most ions with two or more negative charges don't bind their last electrons, which only the basis holds in. CCSD(T) is a composite estimate of its basis limit in a vacuum, with ωB97M-V's solvation energy added: Hartree–Fock in quadruple zeta, MP2's correlation extrapolated from triple and quadruple zeta (both by PySCF), and Psi4's DLPNO-CCSD(T) less its local MP2 in triple zeta, with its normal cut-offs, but for a tight one on pairs and looser ones on triples. The bases are jun-cc-pV(n+d)Z for H, B to F and Al to Cl, cc-pwCVnZ for the d block, and aug-cc-pwCVnZ less its highest diffuse shell for the heavier p block, with core potentials from Cu on. The d block's outer cores and the heavier p block's d shells are correlated, and other cores are frozen. On 14 small reactions of ours, the local approximation was 0.014 eV (0.6% of their mean size) from canonical CCSD(T) on average, and at most 0.04 eV (3%), and bound every complex a little too weakly.", "charges_and_bond_orders": "Charges, Wiberg's bond orders (both in intrinsic atomic orbitals) and frontier levels are ωB97M-V's in SMD. Atoms are numbered by their lines in that point's own structure, and angles are in degrees.", "free_energies": "A free energy adds to each method's energy the zero-point and thermal terms of a rigid rotor and harmonic oscillator, with Grimme's free-rotor entropy for soft modes, at 1 mol/L. Each state is the lowest arrangement that was found for it, with no symmetry number or entropy of conformers, so values are for one bond. Changes of conformer and of hydrogen bonds, the moves of protons away from an intermediate's centre or within the reactants' and products' complexes, and a metal's uptake of water are all taken to be fast.", "barriers_and_rates": "The barrier is the largest rise in free energy along the path, from the separate reactants, their complex, or any intermediate that is reached before that rise's top. B3LYP-D4, with estimated thermal terms, judges which minima off the path are so reached. But where such a minimum seemed deep enough to raise the barrier, and its way in lay within about 30 kJ/mol of that top, ωB97M-V at 25 °C settles it for all methods. Every method's barrier is along the path that is lowest by ωB97M-V, which needn't be its own lowest. Rates are Eyring's, with no tunnelling or recrossing. The continuum is that of pure water at 25 °C at every temperature, which is a rough stand-in for a hot or concentrated bath, and its own entropy is counted in the energy. Bringing molecules together costs a gas's entropy here, so a barrier from the separate reactants probably grows too fast with temperature, by roughly 15 kJ/mol in 100 K, and these rates give no reliable activation energy."}, "known_errors": "These calculations missed their check against measurements, in every method. On 31 measured rates of molecules in water, ωB97M-V's barriers are 13 kJ/mol (17%) off on average, which is over a hundredfold in rate. It orders 49 of 53 clearly different pairs of molecules' rates rightly, but its differences are about as far off as the measured ones are large. Against 19 etch rates of Si, Ge and their compounds, each taken as one site's barrier, it's 27 kJ/mol (30%) off, and orders only 16 of 21 clear pairs rightly, so it doesn't predict selectivities. Its 22 activation energies are 30 kJ/mol (51%) too low on average. No molecule tested an oxidation, fluoride's attack on Si, or any bond of Si or Ge but Si–O, and nothing tested HfO₂, ZrO₂, a low-k film or any III–V compound but AlN. For metals, ωB97M-V's barriers are 15 kJ/mol (29%) too low on average for eight exchanges on dissolved Al and Ga. Against nine etch rates of metals' oxides they are 44 (54%) too low, and order only 8 of 14 clear pairs rightly. In our own tests, three new searches in place of the one, with an earlier and less thorough way of following them up, moved 102 barriers by 4 kJ/mol (6%) on average, 13 of them by over 10, and by at most 26. Converging and vibrating the structures again in a triple-zeta basis on every atom moved 21 smaller cases' barriers by 1.2 kJ/mol (1.4%) on average, and by at most 4. The forces leave out the grid's response. Adding it, on a finer grid, moved 34 structures' free energies by 0.3 kJ/mol on average (0.4% of a typical barrier), and by at most 3.", "separate_reactants": {"about": "The zero of every level is the cluster alone at 1 mol/L, and the etchant together with its waters at 55.3 mol/L, each in the continuum. Its metal has taken up no more water there, so the other levels include any that it then binds.", "cluster": {"centre": "In2", "centre's_charge": 1.38, "centre's_neighbours": [{"atoms": "In2–P5", "group": "PH₂, which leaves", "length_ang": 2.504, "bond_order": 0.9, "charge": -0.27}, {"atoms": "In2–O1", "group": "OH", "length_ang": 2.073, "bond_order": 0.56, "charge": -1.01, "hydrogen_bonds_accepted": 0, "angle_from_the_leaving_atom": 126}, {"atoms": "In2–O3", "group": "OH", "length_ang": 2.071, "bond_order": 0.56, "charge": -1.01, "hydrogen_bonds_accepted": 0, "angle_from_the_leaving_atom": 129}, {"atoms": "In2–O4", "group": "OH₂", "length_ang": 2.327, "bond_order": 0.24, "charge": -0.73, "hydrogen_bonds_accepted": 0, "angle_from_the_leaving_atom": 102}], "highest_filled_eV": -9.118, "lowest_empty_eV": 0.24}, "etchant_with_its_waters": {"molecules": "H₂O", "highest_filled_eV": -11.678}}, "mechanism": "hydrolysis, in which the metal's uptake of water isn't counted as a step of its own", "lowest_path_found": [{"point": "the reactants' complex", "molecules": "InH₆PO₃ + H₂O", "free_energy_at_25_C_kJ_per_mol": {"ωB97M-V": 5.1, "PBE0-D3(BJ)": 0.0, "r²SCAN-D4": -1.5, "LC-ωPBE-D3(BJ)": 6.5, "CCSD(T)": 8.6, "ωB97M-V in C-PCM": -1.4}, "energy_without_thermal_terms_by_ωB97M-V_kJ_per_mol": -34.2, "centre": "In2", "centre's_charge": 1.38, "centre's_neighbours": [{"atoms": "In2–P5", "group": "PH₂, which leaves", "length_ang": 2.503, "bond_order": 0.91, "charge": -0.26}, {"atoms": "In2–O1", "group": "OH", "length_ang": 2.07, "bond_order": 0.57, "charge": -1.01, "hydrogen_bonds_accepted": 0, "angle_from_the_leaving_atom": 128}, {"atoms": "In2–O3", "group": "OH", "length_ang": 2.096, "bond_order": 0.51, "charge": -0.96, "hydrogen_bonds_accepted": 1, "angle_from_the_leaving_atom": 125}, {"atoms": "In2–O4", "group": "OH₂", "length_ang": 2.3, "bond_order": 0.26, "charge": -0.75, "hydrogen_bonds_accepted": 0, "angle_from_the_leaving_atom": 109}]}, {"point": "saddle 1", "what": "Between the two ends of its descents, H9 moves from O4 to O6 and H14 moves from O6 to P5.", "unstable_mode_per_cm": "1278i", "that_mode_mostly_changes": ["O6–H14", "P5–H14"], "free_energy_at_25_C_kJ_per_mol": {"ωB97M-V": 109.8, "PBE0-D3(BJ)": 91.9, "r²SCAN-D4": 85.5, "LC-ωPBE-D3(BJ)": 94.0, "CCSD(T)": 113.5, "ωB97M-V in C-PCM": 104.9}, "energy_without_thermal_terms_by_ωB97M-V_kJ_per_mol": 85.6, "centre": "In2", "centre's_charge": 1.45, "centre's_neighbours": [{"atoms": "In2–P5", "group": "PH₃, which leaves", "length_ang": 2.545, "bond_order": 0.7, "charge": -0.07}, {"atoms": "In2–O1", "group": "OH", "length_ang": 2.068, "bond_order": 0.58, "charge": -1.01, "hydrogen_bonds_accepted": 0, "angle_from_the_leaving_atom": 122}, {"atoms": "In2–O3", "group": "OH", "length_ang": 2.069, "bond_order": 0.57, "charge": -1.01, "hydrogen_bonds_accepted": 0, "angle_from_the_leaving_atom": 122}, {"atoms": "In2–O4", "group": "OH", "length_ang": 2.144, "bond_order": 0.44, "charge": -0.94, "hydrogen_bonds_accepted": 1, "angle_from_the_leaving_atom": 93}], "other_changing_bonds": [{"atoms": "O4–H9", "length_ang": 1.492, "bond_order": 0.22}, {"atoms": "P5–H14", "length_ang": 1.652, "bond_order": 0.58}, {"atoms": "O6–H9", "length_ang": 1.051, "bond_order": 0.62}, {"atoms": "O6–H14", "length_ang": 1.306, "bond_order": 0.34}]}, {"point": "intermediate 1", "what": "an intermediate with the bond whole, and no new group other than water on the metal", "molecules": "InH₈PO₄", "free_energy_at_25_C_kJ_per_mol": {"ωB97M-V": 40.4, "PBE0-D3(BJ)": 46.4, "r²SCAN-D4": 35.3, "LC-ωPBE-D3(BJ)": 32.5, "CCSD(T)": 38.3, "ωB97M-V in C-PCM": 37.6}, "energy_without_thermal_terms_by_ωB97M-V_kJ_per_mol": 16.5, "centre": "In2", "centre's_charge": 1.48, "centre's_neighbours": [{"atoms": "In2–P5", "group": "PH₃, which leaves", "length_ang": 2.762, "bond_order": 0.44, "charge": 0.2}, {"atoms": "In2–O1", "group": "OH", "length_ang": 2.077, "bond_order": 0.56, "charge": -1.02, "hydrogen_bonds_accepted": 0, "angle_from_the_leaving_atom": 97}, {"atoms": "In2–O3", "group": "OH", "length_ang": 2.075, "bond_order": 0.56, "charge": -1.01, "hydrogen_bonds_accepted": 0, "angle_from_the_leaving_atom": 96}, {"atoms": "In2–O4", "group": "OH₂", "length_ang": 2.366, "bond_order": 0.22, "charge": -0.72, "hydrogen_bonds_accepted": 0, "angle_from_the_leaving_atom": 177}, {"atoms": "In2–O6", "group": "OH", "length_ang": 2.075, "bond_order": 0.56, "charge": -1.01, "hydrogen_bonds_accepted": 0, "angle_from_the_leaving_atom": 96}]}, {"point": "saddle 2", "what": "Between the two ends of its descents, In2–P5 breaks.", "unstable_mode_per_cm": "43i", "that_mode_mostly_changes": ["In2–P5"], "free_energy_at_25_C_kJ_per_mol": {"ωB97M-V": 49.5, "PBE0-D3(BJ)": 59.0, "r²SCAN-D4": 50.7, "LC-ωPBE-D3(BJ)": 47.4, "CCSD(T)": 49.8, "ωB97M-V in C-PCM": 51.5}, "energy_without_thermal_terms_by_ωB97M-V_kJ_per_mol": 32.1, "centre": "In2", "centre's_charge": 1.61, "centre's_neighbours": [{"atoms": "In2–P5", "group": "PH₃, which leaves", "length_ang": 3.825, "bond_order": 0.08, "charge": 0.06}, {"atoms": "In2–O1", "group": "OH", "length_ang": 2.049, "bond_order": 0.6, "charge": -1.0, "hydrogen_bonds_accepted": 0, "angle_from_the_leaving_atom": 70}, {"atoms": "In2–O3", "group": "OH", "length_ang": 2.048, "bond_order": 0.6, "charge": -1.0, "hydrogen_bonds_accepted": 0, "angle_from_the_leaving_atom": 71}, {"atoms": "In2–O4", "group": "OH", "length_ang": 2.047, "bond_order": 0.61, "charge": -1.0, "hydrogen_bonds_accepted": 0, "angle_from_the_leaving_atom": 107}, {"atoms": "In2–O6", "group": "OH₂", "length_ang": 2.262, "bond_order": 0.27, "charge": -0.71, "hydrogen_bonds_accepted": 0, "angle_from_the_leaving_atom": 154}]}, {"point": "the products' complex", "molecules": "InH₅O₄ + H₃P", "free_energy_at_25_C_kJ_per_mol": {"ωB97M-V": 47.1, "PBE0-D3(BJ)": 53.1, "r²SCAN-D4": 47.3, "LC-ωPBE-D3(BJ)": 42.3, "CCSD(T)": 46.6, "ωB97M-V in C-PCM": 50.1}, "energy_without_thermal_terms_by_ωB97M-V_kJ_per_mol": 28.1, "centre": "In2", "centre's_charge": 1.64, "centre's_neighbours": [{"atoms": "In2–P5", "group": "PH₃, which leaves", "length_ang": 4.183, "bond_order": 0.04, "charge": 0.07}, {"atoms": "In2–O1", "group": "OH", "length_ang": 2.048, "bond_order": 0.6, "charge": -1.0, "hydrogen_bonds_accepted": 0}, {"atoms": "In2–O3", "group": "OH", "length_ang": 2.049, "bond_order": 0.6, "charge": -1.0, "hydrogen_bonds_accepted": 0}, {"atoms": "In2–O4", "group": "OH", "length_ang": 2.045, "bond_order": 0.61, "charge": -0.99, "hydrogen_bonds_accepted": 0}, {"atoms": "In2–O6", "group": "OH₂", "length_ang": 2.258, "bond_order": 0.27, "charge": -0.72, "hydrogen_bonds_accepted": 0}]}], "barrier": {"at_25_C_kJ_per_mol": {"ωB97M-V": 109.8, "PBE0-D3(BJ)": 91.9, "r²SCAN-D4": 87.0, "LC-ωPBE-D3(BJ)": 94.0, "CCSD(T)": 113.5, "ωB97M-V in C-PCM": 106.4}, "range_over_the_methods_kJ_per_mol": 26.5, "that_range_as_percent_of_ωB97M-V's_barrier": 24, "by_ωB97M-V_it_runs": "from the separate reactants to saddle 1", "its_parts_by_ωB97M-V_kJ_per_mol": {"energy_in_a_vacuum": 68.0, "the_continuum": 17.7, "zero_point_energy": -4.5, "thermal_enthalpy": -5.4, "minus_T_times_entropy": 34.1}, "the_same_rise_by_the_structures'_B3LYP-D4_kJ_per_mol": 97.0}, "rates": [{"celsius": 25, "barrier_by_ωB97M-V_kJ_per_mol": 109.8, "log10_of_the_rate_per_second_in_pure_water": {"ωB97M-V": -6.4, "PBE0-D3(BJ)": -3.3, "r²SCAN-D4": -2.4, "LC-ωPBE-D3(BJ)": -3.7, "CCSD(T)": -7.1, "ωB97M-V in C-PCM": -5.8}}, {"celsius": 80, "barrier_by_ωB97M-V_kJ_per_mol": 115.9, "log10_of_the_rate_per_second_in_pure_water": {"ωB97M-V": -4.3, "PBE0-D3(BJ)": -1.6, "r²SCAN-D4": -0.7, "LC-ωPBE-D3(BJ)": -1.9, "CCSD(T)": -4.8, "ωB97M-V in C-PCM": -3.6}}, {"celsius": 160, "barrier_by_ωB97M-V_kJ_per_mol": 124.8, "log10_of_the_rate_per_second_in_pure_water": {"ωB97M-V": -2.1, "PBE0-D3(BJ)": 0.1, "r²SCAN-D4": 0.8, "LC-ωPBE-D3(BJ)": -0.2, "CCSD(T)": -2.5, "ωB97M-V in C-PCM": -1.5}}], "net_reaction": {"about": "That bond's reaction with the neutral reagent, between separate molecules in the continuum with no explicit water, each at 1 mol/L but for water, which is pure. Against eight measured equilibria, ωB97M-V's net reactions are 28 kJ/mol (109%) too favourable for the four in which HF replaces a borate's OH, and 6 (47%) off on average for the rest.", "smiles": "O + [OH][In]([OH])(<-[OH2])[PH2] >> P + [OH][In]([OH])([OH])<-[OH2]", "free_energy_at_25_C_kJ_per_mol": {"ωB97M-V": 22.1, "PBE0-D3(BJ)": 33.1, "r²SCAN-D4": 24.9, "LC-ωPBE-D3(BJ)": 20.2, "CCSD(T)": 21.9, "ωB97M-V in C-PCM": 24.3}, "energy_without_thermal_terms_by_ωB97M-V_kJ_per_mol": 41.6}, "other_saddles_or_held_points": {"about": "These are the structures' own B3LYP-D4 energies, with no thermal terms, above the reactants' complex. None is on the paths above.", "list": [{"between": ["the products' complex", "an intermediate with the bond broken, and no new group other than water on the metal"], "is_a_saddle": true, "energy_kJ_per_mol": 155.8, "changing_bonds_ang": ["P–H 1.88", "O–H 1.14"]}, {"between": ["the reactants' complex", "the products' complex"], "is_a_saddle": true, "energy_kJ_per_mol": 159.8, "changing_bonds_ang": ["O–In 2.27", "In–P 3.15", "P–H 1.73", "O–H 1.26"]}, {"between": ["the reactants' complex", "an intermediate with the bond broken, and no new group other than water on the metal"], "is_a_saddle": true, "energy_kJ_per_mol": 162.6, "changing_bonds_ang": ["In–P 3.63"]}]}, "starts_in_the_search": 13915, "series": ["In(OH)₂(H₂O) bound to an element of group V, in which what changes is the group that leaves", "M(OH)₂(H₂O)–PH₂, in which what changes is the element M", "In(OH)₂(H₂O)–PH₂ with each etchant"], "structures_ang": {"the separate cluster": ["O -0.096 2.036 -0.997", "In -0.152 0.070 -0.342", "O -2.199 -0.235 -0.430", "O -0.206 0.541 1.936", "P 1.709 -1.598 -0.503", "H 0.818 2.290 -1.194", "H -2.398 -1.174 -0.298", "H -0.864 1.218 2.169", "H 0.638 0.872 2.288", "H 0.824 -2.685 -0.745", "H 1.926 -1.335 -1.884"], "the reactants' complex": ["O 1.140 2.267 -0.162", "In 0.077 0.615 -0.814", "O 1.609 -0.798 -0.591", "O -0.829 0.135 1.245", "P -1.723 0.531 -2.550", "O 1.114 -1.566 1.901", "H 0.617 3.072 -0.297", "H 1.426 -1.355 0.970", "H -0.200 -0.519 1.670", "H -1.686 -0.319 1.176", "H -2.591 1.352 -1.777", "H -2.251 -0.686 -2.033", "H 1.502 -1.520 -1.228", "H 1.795 -1.210 2.491"], "saddle 1": ["O 2.288 1.203 1.509", "In 0.521 0.208 1.102", "O -0.260 -0.063 2.999", "O -0.788 1.526 0.031", "P 0.387 -1.612 -0.671", "O -1.221 0.304 -2.140", "H 2.835 1.235 0.709", "H -1.037 -0.641 2.954", "H -1.109 0.911 -1.290", "H -0.414 2.418 -0.040", "H -0.150 -2.806 -0.158", "H 1.664 -2.006 -1.110", "H -2.159 0.055 -2.191", "H -0.557 -0.732 -1.702"], "intermediate 1": ["O 0.541 -1.125 -1.711", "In 0.395 -0.182 0.134", "O -0.246 -1.301 1.759", "O 2.470 -1.193 0.654", "P -2.019 1.072 -0.345", "O 1.478 1.559 0.452", "H -0.241 -0.930 -2.248", "H -1.207 -1.225 1.854", "H 3.178 -0.949 0.035", "H 2.437 -2.164 0.631", "H -2.538 1.887 0.681", "H -3.137 0.259 -0.619", "H 0.966 2.327 0.158", "H -2.076 1.964 -1.435"], "saddle 2": ["O -0.834 -1.537 0.439", "In 0.823 -0.333 0.403", "O 0.691 1.696 0.649", "O 2.260 -1.194 -0.773", "P -1.882 1.052 -1.920", "O 1.797 -0.679 2.415", "H -1.602 -1.010 0.709", "H 0.034 2.016 0.008", "H 2.973 -0.556 -0.932", "H -2.557 1.927 -2.812", "H -1.961 -0.081 -2.771", "H -3.039 0.723 -1.167", "H 1.250 -0.419 3.177", "H 2.046 -1.606 2.575"], "the products' complex": ["O 0.602 -1.323 -1.751", "In 1.143 -1.065 0.207", "O -0.278 -1.552 1.601", "O 3.088 -1.418 0.729", "P -2.111 1.451 -0.559", "O 1.080 1.192 0.264", "H -0.362 -1.246 -1.822", "H 0.155 -1.767 2.441", "H 1.286 1.563 1.139", "H 3.649 -1.354 -0.059", "H -3.139 1.447 0.416", "H -2.511 0.254 -1.205", "H 0.158 1.484 0.058", "H -2.759 2.333 -1.460"]}, "run_times": ["search by a learned potential (OrbMol-v2) plus a model of solvation, 4 runs (11 to 14 atoms): 74 to 909 s each on 16 vCPUs (AMD EPYC, Intel Xeon).", "convergence of saddles, with the descents to their ends, by B3LYP-D4 in C-PCM water, in PySCF, 8 runs (14 atoms): 271 to 799 s each on 4 vCPUs (AMD EPYC, Intel Xeon).", "relaxation of the lowest candidates by B3LYP-D4 in C-PCM water, in PySCF, 8 runs (3 to 14 atoms): 14 to 271 s each on 4 vCPUs (AMD EPYC, Intel Xeon).", "vibrations by B3LYP-D4 in C-PCM water, in PySCF, 6 runs (14 atoms): 123 to 228 s each on 16 vCPUs (AMD EPYC, Intel Xeon).", "def2-TZVPD single points in PySCF, in four functionals in SMD water, and in ωB97M-V also in C-PCM and a vacuum, 11 runs (3 to 14 atoms): 18 to 258 s each on 4 vCPUs (AMD EPYC).", "vibrations by B3LYP-D4 in C-PCM water, in PySCF, 4 runs (3 to 11 atoms): 7 to 196 s each on 4 vCPUs (AMD EPYC).", "search by a learned potential (OrbMol-v2) plus a model of solvation, 3 runs (3 to 10 atoms): 10 to 211 s each on 4 vCPUs (AMD EPYC)."]}